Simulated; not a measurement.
{"formula": "CaAuAl4", "space_group": "Cmcm", "property": "Bader charges", "method": {"name": "r²SCAN, with Bader's analysis of the density", "program": "our DFT code", "known_error": "In our tests on over 100 crystals, our DFT code's and VASP's mean charges of an element differed by 0.01 e in the median, and by about 0.3 e at most, in perchlorates, where our DFT code's match a calculation with all the electrons."}, "notes": ["Sites are numbered by element in the order of the structure's list, and are given only where an element's atoms differ by 0.05 e or more.", "A Bader charge is not an oxidation state: in a salt it's usually smaller, and in an alloy it also counts how the atoms share the space.", "Our own script averages the atoms' charges, and gives any maximum of the density on a bond between two like atoms of a non-metal or metalloid to those atoms.", "Electrons between the atoms, as in an electride, count as an atom's unless the density has a maximum there.", "The values leave out spin–orbit coupling."], "structure": {"cell": {"a": 4.237, "b": 15.651, "c": 6.945}, "sites": [["Ca", "4c", 0, 0.3776, 0.25], ["Au", "4c", 0, 0.7272, 0.25], ["Al", "4a", 0, 0, 0], ["Al", "4c", 0, 0.5658, 0.25], ["Al", "8f", 0, 0.1779, 0.054]], "relaxed_in": "r²SCAN", "starting_structure": "a calculated one from the Alexandria database"}, "values": {"mean_charges_e": {"Ca": 1.31, "Au": -3.64, "Al": 0.58}, "charges_of_unlike_sites_e": {"Al1": -0.27, "Al2": 0.27, "Al3": 1.16}, "mean_basin_volumes_Å3": {"Ca": 13.7, "Au": 36.2, "Al": 16.3}}, "ground_state": {"method": "r²SCAN", "program": "our DFT code", "energy_above_hull_meV_per_atom": 56, "magnetic_order": "none"}, "run_times": {"this_property": ["Our DFT code, r²SCAN single point with Bader charges (12 atoms, 384 k-points): 23 s on 4 vCPUs (AMD EPYC)."]}}